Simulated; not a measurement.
{"formula": "Cu3MnGa2Se6", "space_group": "Fdd2", "property": "magnetic ground state among collinear orders", "method": {"name": "r²SCAN", "program": "dft", "known_error": "On metals of V to Ni other than oxides and halides in our tests, it told rightly whether a magnet has a net moment or is an antiferromagnet in 82 of 96, made strong magnets' net moments 14% too large on average, and gave moments to 13 of 22 that have no magnetic order. Its competing phases and elements may have used any of our builds. Put on one zero, their energies agreed within 0.13 meV per atom in nine of ten, but about one magnetic run in fifty ended in another state."}, "notes": ["The moments are spins alone, and a site's is that within a sphere whose radius is about 0.4 of its atom's shortest bond.", "A label such as Cu1 counts that element's sites, in the structure's order.", "The polarisation is averaged over about 0.1 eV.", "In our tests r²SCAN made most magnetic metals' net moments too large, a few by over half. A weak moment can be several times too large, and even a large one may not be real.", "Without a U, r²SCAN can turn an insulating sulfide or selenide with moments into a metal, as r²SCAN did GaV₄S₈ in our tests, though most such metals had no gap in HSE06 either."], "caution": "Some of these results are doubtful; see the notes after them.", "structure": {"cell": {"a": 7.912, "b": 23.808, "c": 11.204}, "sites": [["Cu", "8a", 0, 0, 0], ["Cu", "16b", 0.0024, 0.168, 0.4978], ["Mn", "8a", 0, 0, 0.4983], ["Ga", "16b", 0.0054, 0.3343, 0.4984], ["Se", "16b", 0.0008, 0.0821, 0.8719], ["Se", "16b", 0.0037, 0.4136, 0.8732], ["Se", "16b", 0.0064, 0.2506, 0.3766]], "relaxed_in": "r²SCAN", "starting_structure": "a calculated one from the Materials Project"}, "values": {"magnetic_order": "ferromagnetic", "kind_of_order_is_decided_in_this_method": true, "net_moment_μB_per_formula_unit": 4.0, "magnetisation_T": 0.18, "site_moments_μB": {"Cu1": -0.09, "Cu2": -0.11, "Mn": 4.1, "Se2": -0.04, "Se3": -0.04}, "spin_polarisation_at_fermi_level_percent": 98, "whole_band_gap_of_the_insulating_spin_eV": 1.36, "list_of_orders": [{"order": "parallel spins", "energy_meV_per_magnetic_atom": 0}, {"order": "spins opposed in 1/4 of the Mn–Mn pairs at 6.86 Å", "energy_meV_per_magnetic_atom": 31}, {"order": "spins opposed in 3/8 of the Mn–Mn pairs at 6.86 Å", "energy_meV_per_magnetic_atom": 62}, {"order": "spins opposed in 3/4 of the Mn–Mn pairs at 6.86 Å", "energy_meV_per_magnetic_atom": 65}]}, "ground_state": {"method": "r²SCAN", "program": "dft", "energy_above_hull_meV_per_atom": 5}, "notes_on_the_results": {"notes": ["By their coarse meshes of k-points, the list's energies can be several meV off.", "This is the lowest state found from six collinear starts. The list's distances and energies, per Mn, are from rougher runs with fewer k-points, on the structure relaxed from parallel spins. With the two compared states relaxed and with the full k-points, the best other state lies 30 meV per Mn higher. The list leaves out further states, from +76 up.", "The ground state's Fermi level lies about 0.6 eV below a gap of about 0.6 eV, with 2 holes between them for every 24 atoms. It is a half-metal, with its gap in the minority spin."]}}